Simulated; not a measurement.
{"formula": "Ga4SnSb2Se", "space_group": "I-42m", "property": "Bader charges", "method": {"name": "r²SCAN+rVV10, with Bader's analysis of the density", "program": "our DFT code", "known_error": "In our tests on over 100 crystals, our DFT code's and VASP's mean charges of an element differed by 0.01 e in the median, and by about 0.3 e at most, in perchlorates, where our DFT code's match a calculation with all the electrons."}, "notes": ["A Bader charge is not an oxidation state: in a salt it's usually smaller, and in an alloy it also counts how the atoms share the space.", "Our own script averages the atoms' charges, and gives any maximum of the density on a bond between two like atoms of a non-metal or metalloid to those atoms.", "The values leave out spin–orbit coupling.", "The remaining notes are on the crystal's structure and ground state.", "The ground state's two gaps alone don't show whether spin–orbit coupling has inverted the bands.", "With spin–orbit coupling a gap in r²SCAN+rVV10 is usually too narrow, unless the bands are inverted, so it needn't be nearer the real one than the gap without."], "caution": "The crystal's structure or ground state is in some doubt; see the notes after the results.", "values": {"mean_charges_e": {"Ga": 0.4, "Sn": -0.03, "Sb": -0.39, "Se": -0.79}, "mean_basin_volumes_Å3": {"Ga": 20.7, "Sn": 32.4, "Sb": 36.2, "Se": 32.1}}, "structure": {"cell": {"a": 6.032, "c": 12.081}, "sites": [["Ga", "8i", 0.2473, 0.2473, 0.3778], ["Sn", "2a", 0, 0, 0], ["Sb", "4d", 0, 0.5, 0.25], ["Se", "2b", 0, 0, 0.5]], "relaxed_in": "r²SCAN+rVV10", "starting_structure": "a calculated one from the Alexandria database"}, "ground_state": {"method": "r²SCAN+rVV10", "program": "our DFT code", "energy_above_hull_meV_per_atom": 47, "magnetic_order": "none"}, "notes_on_the_results": {"notes": ["The remaining notes are on the crystal's structure and ground state.", "In r²SCAN+rVV10, a gap as narrow as this crystal's is often half the real one, or less."]}, "run_times": {"this_property": ["Our DFT code, r²SCAN+rVV10 single point with Bader charges (8 atoms, 200 k-points): 22 s on 4 vCPUs (AMD EPYC)."]}}